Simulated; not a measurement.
{"formula": "HgCdTe2", "space_group": "Pmn2_1", "property": "piezoelectric response", "method": {"name": "r²SCAN+rVV10, from the Berry phases and stresses of strained cells, the Born charges and the vibrations at Γ, at 0 K, with the response to a field in r²SCAN", "program": "dft", "known_error": "In our tests of r²SCAN on three crystals like wurtzite, d₃₃ was 2 to 20% from the measured one, and a soft crystal's coefficients, or those whose electrons' and atoms' parts largely cancel, can be much further off."}, "notes": ["The coefficients are the independent ones of one domain, in Voigt's notation, with x along a and y in the plane of a and b. e is for a held strain, and d for a free crystal.", "The remaining notes are on the crystal's structure and ground state.", "The ground state's two gaps alone don't show whether spin–orbit coupling has inverted the bands.", "With spin–orbit coupling a gap in r²SCAN+rVV10 is usually too narrow, unless the bands are inverted, so it needn't be nearer the real one than the gap without."], "caution": "Some of these results are doubtful; see the notes after them.", "structure": {"cell": {"a": 4.604, "b": 7.965, "c": 7.568}, "sites": [["Hg", "2a", 0, 0.0829, 0], ["Cd", "2a", 0, 0.4177, 0.4997], ["Te", "2a", 0, 0.0841, 0.3739], ["Te", "2a", 0, 0.4173, 0.8729]], "relaxed_in": "r²SCAN+rVV10", "starting_structure": "a calculated one from the Alexandria database"}, "values": {"largest_longitudinal_e_C_per_m2": 0.09, "largest_longitudinal_d_pC_per_N": 3.0, "largest_shear_d_pC_per_N": 6.5, "size_of_hydrostatic_d_pC_per_N": 1.3, "largest_longitudinal_g_mV_m_per_N": 22.0, "largest_thickness_coupling_k2_percent": 0.1, "largest_shear_thickness_coupling_k2_percent": 0.4, "largest_clamped_film_e31f_C_per_m2": 0.16, "largest_harvesting_figure_GPa": 0.2, "e_C_per_m2": {"e15": -0.07, "e24": -0.06, "e31": -0.12, "e32": -0.11, "e33": 0.09}, "d_pC_per_N": {"d15": -6.5, "d24": -5.8, "d31": -2.3, "d32": -1.8, "d33": 2.8}, "elastic_constants_GPa": {"C11": 61.0, "C12": 36.7, "C13": 29.3, "C22": 60.4, "C23": 29.3, "C33": 73.3, "C44": 10.7, "C55": 10.8, "C66": 11.6}}, "ground_state": {"method": "r²SCAN+rVV10", "program": "dft", "energy_above_hull_meV_per_atom": 9, "magnetic_order": "none"}, "notes_on_the_results": {"notes": ["The longitudinal e is largest in size along c, at +0.09 C/m². Of that, −0.87 comes from the electrons with the atoms held, and +0.96 from the atoms' shifts, to which the vibration at 117 cm⁻¹ (67% Te and 27% Hg, by kinetic energy) gives +0.58.", "A plate's most nearly longitudinal thickness vibration has a coupling k² of up to 0.1%, with the plate's normal along (x, y, z) = (0.86, 0.00, 0.50). Along it, the static permittivity with the cell held is 15.1, and the stiffness against stretching is 58 GPa. A shear thickness vibration's k² is up to 0.4%, with the normal along (x, y, z) = (0.51, 0.00, 0.86). Its motion is along (x, y, z) = (0.92, 0.00, −0.39), with an e of 0.10 C/m² in size and a stiffness at zero field of 16.2 GPa. The static permittivity along that normal is 15.2.", "In a film that its substrate holds in the plane, the transverse coefficient e₃₁,f, which is the charge on its faces for a stretch in the plane, is up to 0.16 C/m² in size, with the film's normal along c. With that normal, e₃₁,f is −0.16 C/m² for a stretch along (x, y, z) = (1.00, 0.00, 0.00), against −0.14 for one across that. Of the −0.16, +0.75 comes from the electrons with the atoms held, and −0.91 from the atoms' shifts, to which the vibration at 117 cm⁻¹ (67% Te and 27% Hg, by kinetic energy) gives −0.73. The harvesting figure e₃₁,f²/ε is up to 0.2 GPa, with the normal along c, where the film's relative permittivity is 15.3.", "In size, the largest longitudinal d is 3.0 pC/N, along (x, y, z) = (0.86, 0.00, 0.50). The largest voltage coefficient g of a plate with electrodes on its faces, which is d over the free crystal's permittivity, both along its normal, is 22.0 mV m/N, along (x, y, z) = (0.87, 0.00, 0.50). The largest shear coefficient of any cut is 6.5 pC/N in size, with the field along a, and the shear in a plane that contains the field. The hydrostatic coefficient, which is the polarisation that an equal pressure on all sides gives, is 1.3 pC/N in size. For a field along the polar axis, in whichever sense gives the larger result, the least of the three principal strain coefficients is −2.3 pC/N.", "The electrons' and the atoms' parts largely cancel, so e and the figures that follow from it are rough.", "The lowest vibration at Γ, at 13 cm⁻¹, is too near zero to tell whether the crystal would distort.", "Spin–orbit coupling more than halves the gap in r²SCAN+rVV10, so these values, which leave it out, may be far off.", "The remaining notes are on the crystal's structure and ground state.", "In r²SCAN+rVV10, a gap as narrow as this crystal's is often half the real one, or less."]}, "run_times": {"this_property": ["r²SCAN+rVV10 finite-difference Γ-point phonons with their ground state (8 atoms, 144 k-points): 94 s on 16 vCPUs (AMD EPYC).", "r²SCAN DFPT permittivity and Born charges with their ground state (8 atoms, 144 k-points, further k-points of its own for the field's response): 83 s on 16 vCPUs (AMD EPYC).", "r²SCAN+rVV10 single point with Berry-phase polarisation, 7 runs (8 atoms, 360 k-points): 67 s to 2.7 min each on 16 vCPUs, summing to 12 min.", "Together these used 4.0 vCPU-hours."]}}